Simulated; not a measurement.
{"formula": "Ca3BN3", "space_group": "P4/mmm", "property": "lattice thermal conductivity", "of": {"temperature_K": 600}, "method": {"name": "the phonons' Boltzmann equation with three-phonon, four-phonon and isotope scattering, and wave-like tunnelling between branches, on forces from r²SCAN", "program": "The DFT code, phono3py 4.13 and FourPhonon 1.3, with our own scripts for the force constants", "known_error": "In our test of r²SCAN near 300 K on 7 crystals with such strongly damped phonons, it was typically a factor of 1.4 from the measured value, and mostly too low."}, "notes": ["The conductivity is a mean over directions, for the perfect lattice as it is at 0 K, whether or not that survives to this temperature.", "The force constants were fitted to the forces in 98 randomly displaced supercells, with Born charges found by perturbation theory with r²SCAN.", "The strongest bonds set the cubic forces' share, which says little of a loosely held atom.", "The carriers' medians are weighted by the heat that each mode carries, and that of the free path needn't be the product of the other two. These medians follow whichever modes still carry the heat, so more scattering can raise them.", "The carriers' speed along a direction is only its part that way, and the figures that name no direction are of the mean.", "Branches are counted from the lowest at each wavevector.", "The phonons' mesh has 1,575 wavevectors, and a listed mode's share of the heat is that of all its equivalent wavevectors together. The modes nearest Γ also stand for the longer waves that the mesh misses, so their shares, and those of the lowest frequencies, depend on the mesh. The four-phonon rates are sampled at random, so the lifetime and share of a mode that is scattered mostly that way can be far off.", "Tunnelling between branches is in the conductivity, and is left out of the shares of the heat and of the medians.", "The grains' walls are taken to scatter every phonon. The values by axis within one grain have the bulk crystal's tunnelling.", "An element's sites are numbered in the order in which the structure lists them.", "Wavevectors q are in the reciprocal axes of the conventional cell."], "caution": "Some of these results are doubtful; see the notes after them.", "values": {"conductivity_W_per_m_K": 4.7, "conductivity_by_axis_W_per_m_K": {"a": 5.9, "b": 5.9, "c": 2.4}, "isotopically_pure_conductivity_W_per_m_K": 4.8, "conductivity_in_100_nm_grains_W_per_m_K": 4.0, "conductivity_by_axis_within_one_100_nm_grain_W_per_m_K": {"a": 4.9, "b": 4.9, "c": 2.1}, "frequency_below_which_heat_is_carried_in_100_nm_grains_cm-1": {"50%": 131, "90%": 284}, "percent_of_heat_by_the_lowest_three_branches_in_100_nm_grains": 57, "lattice_thermal_diffusivity_mm2_per_s": 1.8, "isochoric_heat_capacity_MJ_per_m3_K": 2.57, "heat_carriers": {"median_free_path_nm": 8.4, "median_speed_km_per_s": 3.6, "median_lifetime_ps": 2.3, "percent_of_heat_capacity_that_carries_half_the_heat": 2.7}, "heat_carriers_along_the_best_direction": {"median_speed_km_per_s": 2.9, "median_lifetime_ps": 2.2, "percent_of_heat_capacity_that_carries_half_the_heat": 1.7}, "heat_carriers_along_the_worst_direction": {"median_speed_km_per_s": 2.8, "median_lifetime_ps": 2.5, "percent_of_heat_capacity_that_carries_half_the_heat": 0.68}, "frequency_below_which_heat_is_carried_cm-1": {"50%": 112, "90%": 270}, "percent_of_heat_by_frequency_cm-1": {"0 to 50": 21, "50 to 100": 23, "100 to 150": 21, "150 to 200": 14, "200 to 250": 9, "250 to 300": 6, "300 to 350": 3, "over 350": 4}, "percent_of_heat_by_branch": {"1": 25, "2": 22, "3": 16, "4": 7, "5": 6, "6": 5, "7 to 21": 19}, "modes_that_carry_the_most_heat": [{"branch": 2, "at": "q = (1/15, 1/15, 1/7)", "equivalent_wavevectors": 8, "frequency_cm-1": 45, "speed_km_per_s": 4.8, "lifetime_ps": 26, "percent_of_heat": 4.0}, {"branch": 2, "at": "q = (1/15, 1/15, 0)", "equivalent_wavevectors": 4, "frequency_cm-1": 44, "speed_km_per_s": 4.8, "lifetime_ps": 37, "percent_of_heat": 3.2}, {"branch": 3, "at": "q = (1/15, 0, 0)", "equivalent_wavevectors": 4, "frequency_cm-1": 49, "speed_km_per_s": 7.8, "lifetime_ps": 10, "percent_of_heat": 2.7}, {"branch": 3, "at": "q = (1/15, 0, 1/7)", "equivalent_wavevectors": 8, "frequency_cm-1": 55, "speed_km_per_s": 6.4, "lifetime_ps": 8.6, "percent_of_heat": 2.6}, {"branch": 1, "at": "q = (1/15, 0, 0)", "equivalent_wavevectors": 4, "frequency_cm-1": 15, "speed_km_per_s": 2.9, "lifetime_ps": 50, "percent_of_heat": 2.0}, {"branch": 1, "at": "q = (1/15, 1/15, 2/7)", "equivalent_wavevectors": 8, "frequency_cm-1": 48, "speed_km_per_s": 4.6, "lifetime_ps": 12, "percent_of_heat": 1.5}, {"branch": 3, "at": "q = (0, 0, 1/7)", "equivalent_wavevectors": 2, "frequency_cm-1": 45, "speed_km_per_s": 7.5, "lifetime_ps": 10, "percent_of_heat": 1.1}, {"branch": 2, "at": "q = (1/15, 0, 1/7)", "equivalent_wavevectors": 8, "frequency_cm-1": 39, "speed_km_per_s": 4.5, "lifetime_ps": 7.2, "percent_of_heat": 1.1}], "heat_capacity_weighted_anharmonic_linewidth_percent_of_frequency": 4.2, "that_linewidth_without_four_phonon_scattering_percent": 2.3, "cubic_forces_at_classical_thermal_displacements_percent_of_harmonic": 24, "four_phonon_percent_of_heat_carrying_phonons_scattering": 26, "tunnelling_percent_of_conductivity": 8}, "structure": {"cell": {"a": 3.548, "c": 8.108}, "sites": [["Ca", "1a", 0, 0, 0], ["Ca", "2h", 0.5, 0.5, 0.2771], ["B", "1b", 0, 0, 0.5], ["N", "1c", 0.5, 0.5, 0], ["N", "2g", 0, 0, 0.334]], "relaxed_in": "r²SCAN", "starting_structure": "a measured one from the Crystallography Open Database"}, "ground_state": {"method": "r²SCAN", "program": "dft", "energy_above_hull_meV_per_atom": 0, "magnetic_order": "none"}, "notes_on_the_results": {"notes": ["The conductivity would be 47% higher without four-phonon scattering, and 2% lower in the relaxation-time approximation.", "Our own correction for the longest sound waves, which phono3py's mesh samples poorly, gives 7% of the conductivity.", "Tunnelling isn't calculated again for the mean values without four-phonon scattering, with one isotope of each element and in grains, but is held at 0.36 W/(m K).", "By the fitted force constants, the lowest optical mode at Γ is 110 cm⁻¹, moving the atoms mostly perpendicular to c, with 71% of its kinetic energy on Ca (71% on Ca2) and 29% on N (29% on N2); and the lowest mode of the waves that double the cell, at Z, is 26 cm⁻¹, moving the atoms mostly perpendicular to c, with 72% of its kinetic energy on Ca (47% on Ca2 and 25% on Ca1) and 28% on N (19% on N2). Under 40 cm⁻¹ the fit can be off by tens of cm⁻¹, and can hide a weak instability.", "At 600 K its phonons are strongly damped. Heat then also shifts their frequencies, which is left out, and can change the value by a third or more.", "A separate calculation of its harmonic spectrum, by frozen waves, found no imaginary mode at its own wavevectors.", "The remaining notes are on the crystal's structure and ground state.", "At its size, the gap in r²SCAN is typically 20 to 40% too narrow, by our tests, and can be under half the real one."]}, "run_times": {"this_property": ["Drawing of randomly displaced supercells: 1 s on 4 vCPUs (AMD EPYC).", "r²SCAN single point, 86 runs: from 8 s (21 atoms, 16 k-points) to 20 s (35 atoms, 10 k-points) on 4 vCPUs (AMD EPYC), summing to 20 min.", "r²SCAN single point, 16 runs (35 atoms): from 6 s (16 k-points) to 19 s (42 k-points) on 16 vCPUs (AMD EPYC), summing to 2.6 min.", "r²SCAN DFPT permittivity and Born charges with their ground state (7 atoms, 216 k-points, further k-points of its own for the field's response): 22 s on 4 vCPUs (AMD EPYC).", "phono3py and FourPhonon, phonon Boltzmann transport with three-phonon scattering and randomly sampled four-phonon processes, after a fit of force constants to given forces (7 atoms, 1,575 three-phonon q-points): 2.7 min on 16 vCPUs (AMD EPYC).", "Together these used 2.8 vCPU-hours."]}}